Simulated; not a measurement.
{"series": "recombinative desorption, as the cover of the other sites changes (reaction: H* + H* → H₂(g); crystal: Si; face: (001)-2×1; strain: strained by −3.0% in its plane; at neighbouring atoms of two dimers in one row (Si–H and Si–H))", "what_changes": "the cover of the other sites", "about": "These values are gathered from the members' own records, and the series may have further members that aren't given here. A pair of members is compared in the methods that have both. The methods disagree on it if two put it in opposite orders, each by more than any stated margin, and it's otherwise too close to tell if one is within that margin. Signs are counted likewise. A percentage is null where the mean size is within the margin. Agreement between methods doesn't show that they're right.", "quantities": [{"quantity": "the barrier from the lowest earlier minimum on the surface to the saddle, in eV", "methods_and_checks": ["Plane-wave PAW DFT on slabs in the DFT code, with no zero-point terms. A learned potential proposed the structures, r²SCAN+rVV10 converged them, and any other method is a single point on those. This sort of step missed our check against measurements. Against 6 measured barriers to the desorption of H₂ from Si, Ge and diamond, and of HCl and HBr from Ge, with zero-point terms added and the lowest of our mechanisms for each, r²SCAN+rVV10 was off by 0.33 eV on average (15% of their mean size), and too high in 4. On the same structures the error was 0.34 eV (15%) in HSE06-D3(BJ), 0.43 eV (19%) in rev-vdW-DF2, 0.49 eV (21%) in RPBE. Of 8 differences over 0.3 eV between those cases, r²SCAN+rVV10 had the right sign in 8, and was off by 0.63 eV (39%) on average. Most of the references rest on desorption peaks with an assumed prefactor, and are uncertain by about 15%. The largest misses, on diamond, are each for one mechanism. RPBE has no dispersion term, so can put a state that dispersion binds, as it does a large adsorbed molecule, far too high. The methods' agreement is therefore also counted without it."], "members": [{"member": "H", "r²SCAN+rVV10": 2.34, "HSE06-D3(BJ)": 2.31, "rev-vdW-DF2": 2.11, "RPBE": 2.15, "ωB97M-V": 2.81}, {"member": "none", "note": "Its own record lists a doubt.", "r²SCAN+rVV10": 2.04, "HSE06-D3(BJ)": 1.96, "rev-vdW-DF2": 1.63, "RPBE": 1.66}], "agreement": {"margin": 0.03, "all methods but RPBE": {"on_each_member's_sign": {"agree": 2, "disagree": 0}, "on_each_pair's_order": {"agree": 1, "disagree": 0}}, "all methods": {"on_each_member's_sign": {"agree": 2, "disagree": 0}, "on_each_pair's_order": {"agree": 1, "disagree": 0}}, "HSE06-D3(BJ) against r²SCAN+rVV10": {"on_each_member's_sign": {"agree": 2, "disagree": 0}, "on_each_pair's_order": {"agree": 1, "disagree": 0}, "mean_difference": -0.055, "mean_absolute_difference_as_percent_of_the_mean_size": 2.5, "mean_absolute_difference_in_changes_between_members_as_percent_of_their_mean_size": 16.7}, "rev-vdW-DF2 against r²SCAN+rVV10": {"on_each_member's_sign": {"agree": 2, "disagree": 0}, "on_each_pair's_order": {"agree": 1, "disagree": 0}, "mean_difference": -0.32, "mean_absolute_difference_as_percent_of_the_mean_size": 14.6, "mean_absolute_difference_in_changes_between_members_as_percent_of_their_mean_size": 60.0}, "RPBE against r²SCAN+rVV10": {"on_each_member's_sign": {"agree": 2, "disagree": 0}, "on_each_pair's_order": {"agree": 1, "disagree": 0}, "mean_difference": -0.285, "mean_absolute_difference_as_percent_of_the_mean_size": 13.0, "mean_absolute_difference_in_changes_between_members_as_percent_of_their_mean_size": 63.3}}}, {"quantity": "the largest rise on the whole way from the reactants to the products, any desorption included, in eV", "methods_and_checks": ["Plane-wave PAW DFT on slabs in the DFT code, with no zero-point terms. A learned potential proposed the structures, r²SCAN+rVV10 converged them, and any other method is a single point on those. This sort of step missed our check against measurements. Against 6 measured barriers to the desorption of H₂ from Si, Ge and diamond, and of HCl and HBr from Ge, with zero-point terms added and the lowest of our mechanisms for each, r²SCAN+rVV10 was off by 0.33 eV on average (15% of their mean size), and too high in 4. On the same structures the error was 0.34 eV (15%) in HSE06-D3(BJ), 0.43 eV (19%) in rev-vdW-DF2, 0.49 eV (21%) in RPBE. Of 8 differences over 0.3 eV between those cases, r²SCAN+rVV10 had the right sign in 8, and was off by 0.63 eV (39%) on average. Most of the references rest on desorption peaks with an assumed prefactor, and are uncertain by about 15%. The largest misses, on diamond, are each for one mechanism. RPBE has no dispersion term, so can put a state that dispersion binds, as it does a large adsorbed molecule, far too high. The methods' agreement is therefore also counted without it."], "members": [{"member": "H", "r²SCAN+rVV10": 2.35, "HSE06-D3(BJ)": 2.37, "rev-vdW-DF2": 2.28, "RPBE": 2.15, "ωB97M-V": 2.81}, {"member": "none", "note": "Its own record lists a doubt.", "r²SCAN+rVV10": 2.04, "HSE06-D3(BJ)": 1.96, "rev-vdW-DF2": 1.63, "RPBE": 1.66}], "agreement": {"margin": 0.03, "all methods but RPBE": {"on_each_member's_sign": {"agree": 2, "disagree": 0}, "on_each_pair's_order": {"agree": 1, "disagree": 0}}, "all methods": {"on_each_member's_sign": {"agree": 2, "disagree": 0}, "on_each_pair's_order": {"agree": 1, "disagree": 0}}, "HSE06-D3(BJ) against r²SCAN+rVV10": {"on_each_member's_sign": {"agree": 2, "disagree": 0}, "on_each_pair's_order": {"agree": 1, "disagree": 0}, "mean_difference": -0.03, "mean_absolute_difference_as_percent_of_the_mean_size": 2.3, "mean_absolute_difference_in_changes_between_members_as_percent_of_their_mean_size": 32.3}, "rev-vdW-DF2 against r²SCAN+rVV10": {"on_each_member's_sign": {"agree": 2, "disagree": 0}, "on_each_pair's_order": {"agree": 1, "disagree": 0}, "mean_difference": -0.24, "mean_absolute_difference_as_percent_of_the_mean_size": 10.9, "mean_absolute_difference_in_changes_between_members_as_percent_of_their_mean_size": 109.7}, "RPBE against r²SCAN+rVV10": {"on_each_member's_sign": {"agree": 2, "disagree": 0}, "on_each_pair's_order": {"agree": 1, "disagree": 0}, "mean_difference": -0.29, "mean_absolute_difference_as_percent_of_the_mean_size": 13.2, "mean_absolute_difference_in_changes_between_members_as_percent_of_their_mean_size": 58.1}}}, {"quantity": "the reaction energy, in eV", "methods_and_checks": ["Plane-wave PAW DFT on slabs in the DFT code, with no zero-point terms. A learned potential proposed the structures, r²SCAN+rVV10 converged them, and any other method is a single point on those. This sort of step missed our check against measurements. Against 6 measured barriers to the desorption of H₂ from Si, Ge and diamond, and of HCl and HBr from Ge, with zero-point terms added and the lowest of our mechanisms for each, r²SCAN+rVV10 was off by 0.33 eV on average (15% of their mean size), and too high in 4. On the same structures the error was 0.34 eV (15%) in HSE06-D3(BJ), 0.43 eV (19%) in rev-vdW-DF2, 0.49 eV (21%) in RPBE. Of 8 differences over 0.3 eV between those cases, r²SCAN+rVV10 had the right sign in 8, and was off by 0.63 eV (39%) on average. Most of the references rest on desorption peaks with an assumed prefactor, and are uncertain by about 15%. The largest misses, on diamond, are each for one mechanism. RPBE has no dispersion term, so can put a state that dispersion binds, as it does a large adsorbed molecule, far too high. The methods' agreement is therefore also counted without it."], "members": [{"member": "H", "r²SCAN+rVV10": 2.35, "HSE06-D3(BJ)": 2.37, "rev-vdW-DF2": 2.28, "RPBE": 2.13, "ωB97M-V": 2.76}, {"member": "none", "note": "Its own record lists a doubt.", "r²SCAN+rVV10": 1.8, "HSE06-D3(BJ)": 1.72, "rev-vdW-DF2": 1.35, "RPBE": 1.19}], "agreement": {"margin": 0.03, "all methods but RPBE": {"on_each_member's_sign": {"agree": 2, "disagree": 0}, "on_each_pair's_order": {"agree": 1, "disagree": 0}}, "all methods": {"on_each_member's_sign": {"agree": 2, "disagree": 0}, "on_each_pair's_order": {"agree": 1, "disagree": 0}}, "HSE06-D3(BJ) against r²SCAN+rVV10": {"on_each_member's_sign": {"agree": 2, "disagree": 0}, "on_each_pair's_order": {"agree": 1, "disagree": 0}, "mean_difference": -0.03, "mean_absolute_difference_as_percent_of_the_mean_size": 2.4, "mean_absolute_difference_in_changes_between_members_as_percent_of_their_mean_size": 18.2}, "rev-vdW-DF2 against r²SCAN+rVV10": {"on_each_member's_sign": {"agree": 2, "disagree": 0}, "on_each_pair's_order": {"agree": 1, "disagree": 0}, "mean_difference": -0.26, "mean_absolute_difference_as_percent_of_the_mean_size": 12.5, "mean_absolute_difference_in_changes_between_members_as_percent_of_their_mean_size": 69.1}, "RPBE against r²SCAN+rVV10": {"on_each_member's_sign": {"agree": 2, "disagree": 0}, "on_each_pair's_order": {"agree": 1, "disagree": 0}, "mean_difference": -0.415, "mean_absolute_difference_as_percent_of_the_mean_size": 20.0, "mean_absolute_difference_in_changes_between_members_as_percent_of_their_mean_size": 70.9}}}]}